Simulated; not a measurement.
{"formula": "CeO2", "space_group": "Fm-3m", "property": "shifts of the vibrations at Γ with pressure", "method": {"name": "harmonic modes at Γ, from force constants by perturbation theory in r²SCAN, in cells with 2% less and more volume, with the shape and atoms relaxed", "program": "The DFT code, with our own scripts for the modes and their slopes", "known_error": "In our tests on 14 insulators without moments, half of 62 measured slopes, all under 10 cm⁻¹ per GPa, were met within 0.4, and nine in ten within 1.1."}, "notes": ["A Grüneisen parameter is −d ln ν/d ln V, and a slope is that times the frequency over the bulk modulus, both at zero pressure and 0 K.", "Polar modes are taken at their transverse frequencies.", "In our tests, two codes' Grüneisen parameters differed by up to 0.15 for lines above 170 cm⁻¹, and mostly by up to 0.4 for those from 90 to 150, and none under 90 was compared.", "The remaining notes are on the crystal's structure and ground state.", "The gap in r²SCAN is typically 20 to 30% too narrow, by our tests."], "values": {"highest_mode_slope_cm-1_per_GPa": 3.5, "highest_mode_gruneisen_parameter": 1.52, "least_gruneisen_parameter_of_modes_from_50_cm-1": 1.52, "modes": [{"frequency_cm-1": 267, "symmetry": "T1u", "allowed_in": "infrared", "gruneisen_parameter": 3.0, "slope_cm-1_per_GPa": 4.2, "kinetic_energy_and_motion": "O 81%, Ce 19%"}, {"frequency_cm-1": 435, "symmetry": "T2g", "allowed_in": "Raman", "gruneisen_parameter": 1.52, "slope_cm-1_per_GPa": 3.5, "kinetic_energy_and_motion": "O 100%"}], "bulk_modulus_GPa": 192}, "measured": ["The measured highest Raman-active phonon that isn't an LO mode is 465 cm⁻¹, by Raman spectroscopy (quoted by Wachtel et al., Advanced Materials, 2018).", "A measured frequency includes anharmonicity, which a harmonic one leaves out, and a mode that the measurement doesn't see can lie higher.", "Measured: bulk modulus 204 GPa (fluorite, 300 K).", "Measured: bulk modulus 230 GPa (fluorite).", "Measured: bulk modulus 220 GPa (powder, high-pressure synchrotron X-ray diffraction)."], "structure": {"cell": {"a": 5.438}, "sites": [["Ce", "4a", 0, 0, 0], ["O", "8c", 0.25, 0.25, 0.25]], "relaxed_in": "r²SCAN", "starting_structure": "a measured one from the Crystallography Open Database"}, "ground_state": {"method": "r²SCAN", "program": "dft", "energy_above_hull_meV_per_atom": 0, "magnetic_order": "none"}, "notes_on_the_results": {"notes": ["A separate calculation of its harmonic spectrum, by frozen waves, found no imaginary mode at its own wavevectors."]}, "run_times": {"this_property": ["r²SCAN relaxation in a fixed cell, 3 runs (3 atoms, 1,024 k-points, 1 step): 2 to 4 s each on 4 vCPUs, summing to 8 s.", "r²SCAN DFPT Γ-point phonons with their ground state, 3 runs (3 atoms, 7×7×7 k-mesh): 6 to 7 s each on 4 vCPUs (AMD EPYC), summing to 20 s.", "Together these used 1.9 vCPU-minutes."]}}